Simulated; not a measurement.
{"what": "The passage of one Nb atom through monolayer h-BN with a Stone–Wales defect.", "series": ["Metals through monolayer h-BN with a Stone–Wales defect (the metal changes)", "Nb through openings in monolayer h-BN (the opening changes)", "Nb through sheets with a Stone–Wales defect (the sheet changes)"], "method": "Plane-wave PAW DFT in our DFT code, with a smooth cutoff about 510 eV, Gaussian smearing of 0.01 eV, a dipole correction and a search for lower electronic states at each minimum and top. Structures, and every value that names no other method, are from r²SCAN+rVV10 on Γ alone, at its own lattice constant. The values of HSE06+rVV10, rev-vdW-DF2, RPBE are single points at those structures, and not their own minima or saddles. HSE06's rVV10 has our DFT code's own fitted damping. RPBE has no dispersion. The periodic cell is neutral, with one guest, and the sheet free-standing, with no substrate, metal film or field. Energies are static, with no zero-point or thermal terms, and with collinear spin and no spin–orbit coupling.", "search": "The learned potential PET-MAD-S 1.6 proposed the structures: it dropped the atom on up to ten spots of each face (or of one, where they're alike) and put it at 16 random places in the sheet, all within 2.5 Å of the defect's middle, and relaxed 14 ways through, of which 1 had its minima relaxed in DFT. The minima and tops given here were then relaxed in r²SCAN+rVV10, with every atom free and the cell fixed, the tops by a climbing elastic band. The atom was also dropped into the widest channel in r²SCAN+rVV10 itself. The path is the lowest over all those hops, which may be joined through copies by symmetry. Hops that looked far lower than the highest weren't climbed. No path was tried on which the atom stays behind in place of one of the sheet's, so a lower route may exist.", "lab_check": "The barriers are unchecked, as we found no measured one for a metal's passage through a known opening. Against related measurements, mostly on supported sheets or bulk crystals, r²SCAN+rVV10 missed two of our marks. Taking a top under the free atom's energy plus 0.3 eV as passable, it gave 4 of 5 reported outcomes (3 of them inferred with DFT's help), but not the only one that was blocked, Au at bilayer silica. For K on graphene it gave a binding 46% (0.46 eV) stronger, and a height just over 7% lower, than those on graphite, against marks of 25% and 7%. It met our marks on 6 bond lengths in graphene's holes (1.2% off on average; 4 are EXAFS fits of N-doped carbon powders) and on adatoms' sites and magnetism (5 of 6 right, but not Co's site).", "known_errors": "The search can miss a lower path or minimum. A second one, with other random starts and twice the effort, moved 5 of 58 random cases' barriers by over 0.1 eV: one down by 0.4 eV (53%), and four up by 8 to 14%. Another learned potential led DFT to a barrier over 0.1 eV lower in 2 of 27 (by 4 to 5%), and to such a deeper minimum in 1 of 28 (by 7% of its binding). Cells about twice as large moved 10 barriers by 0.05 eV on average (1.5% of their mean, but 45% of the smallest), and their binding energies by up to 7%, though the cases that depend most on the k-mesh weren't among them. In 4 cases VASP, on the same structures, differed by up to 0.02 eV in the barrier (at most 8%) and up to 0.13 eV in the binding energy (29% of that one).", "definitions": "A minimum counts if the guest has pulled none of the sheet's atoms from its place and lies within 3.3 Å of the defect's axis, or else only where no other was found. A landing is the lowest such one that an atom dropped from that side relaxed into, which can lie within the sheet, or at which the proposed paths stopped at over 0.5 Å from the middle on that side, if the way from there has the same top. A barrier is the path's top over that landing, so it leaves out the energy to get away again afterwards. The binding energy is the free atom's and the empty sheet's, less that of the deepest minimum that counts, which needn't lie on the path. A height is over the sheet's middle plane, as that lies about the atom. The solid metal is bcc Nb.", "empty_sheet": {"cell": "B36N36", "unstrained_lattice_constant_A": 2.499, "faces_are_alike": false, "widest_straight_channel_radius_to_the_nuclei_A": 1.52, "buckling_A": 1.64, "cell_moment_muB": {"r²SCAN+rVV10": 0.0, "HSE06+rVV10": 0.0, "rev-vdW-DF2": 0.0, "RPBE": 0.0}, "highest_filled_and_lowest_empty_level_from_the_upper_vacuum_eV": {"r²SCAN+rVV10": [-5.66, -1.74], "HSE06+rVV10": [-6.22, -1.52]}, "about": "This is the lowest form that was found from starts near the plain cut. One whose atoms have hopped to other sites could be lower.", "largest_move_as_the_opening_relaxed_A": 0.89}, "free_atom_moment_muB": {"r²SCAN+rVV10": 5.0, "HSE06+rVV10": 5.0, "rev-vdW-DF2": 5.0, "RPBE": 5.0}, "outcome": "In the atom's deepest minimum the rotated bond has turned back, so the defect is gone, which gains the sheet alone 7.2 eV in r²SCAN+rVV10. The lowest path that was found goes by way of that healed sheet, so its top is no barrier for passing through the defect, and neither that nor a binding energy is given.", "landing_from_above": {"height_A": 1.79, "nearest_neighbours_A": {"N": [2.22, 2.37, 2.48], "B": [2.27, 2.37, 2.53]}, "guest_hirshfeld_moment_muB": 2.66, "guest_bader_charge_e": 0.69, "largest_move_of_a_sheet_atom_A": 0.39, "cell_moment_muB": {"r²SCAN+rVV10": 3.0, "HSE06+rVV10": 3.0, "rev-vdW-DF2": 3.0, "RPBE": 3.0}, "highest_filled_and_lowest_empty_level_from_the_upper_vacuum_eV": {"r²SCAN+rVV10": [-3.58, -2.7], "HSE06+rVV10": [-3.81, -2.28]}}, "landing_from_below": {"height_A": -1.79, "nearest_neighbours_A": {"N": [2.22, 2.38, 2.48], "B": [2.27, 2.37, 2.53]}, "guest_hirshfeld_moment_muB": 2.66, "guest_bader_charge_e": 0.69, "largest_move_of_a_sheet_atom_A": 1.5, "cell_moment_muB": {"r²SCAN+rVV10": 3.0, "HSE06+rVV10": 3.0, "rev-vdW-DF2": 3.0, "RPBE": 3.0}, "highest_filled_and_lowest_empty_level_from_the_upper_vacuum_eV": {"r²SCAN+rVV10": [-3.53, -2.65], "HSE06+rVV10": [-3.77, -2.25]}}, "deepest_minimum": {"height_A": 2.37, "nearest_neighbours_A": {"N": [2.34]}, "guest_hirshfeld_moment_muB": 4.32, "guest_bader_charge_e": 0.21, "sheet_bonds_opened": ["B–B from 1.69 to 2.53 Å", "N–N from 1.45 to 2.51 Å"], "sheet_bonds_made": ["B–N from 2.47 to 1.44 Å", "B–N from 2.64 to 1.46 Å"], "largest_move_of_a_sheet_atom_A": 1.04, "cell_moment_muB": {"r²SCAN+rVV10": 5.0, "HSE06+rVV10": 5.0, "rev-vdW-DF2": 5.0, "RPBE": 5.0}, "highest_filled_and_lowest_empty_level_from_the_upper_vacuum_eV": {"r²SCAN+rVV10": [-3.51, -2.13], "HSE06+rVV10": [-4.02, -1.76]}}, "top_of_the_path": {"nearest_neighbours_A": {"N": [2.26, 2.48], "B": [2.31, 2.55]}, "guest_hirshfeld_moment_muB": 2.67, "guest_bader_charge_e": 0.49, "sheet_bonds_opened": ["N–N from 1.45 to 2.10 Å"], "largest_move_of_a_sheet_atom_A": 1.49, "cell_moment_muB": {"r²SCAN+rVV10": 3.0, "HSE06+rVV10": 3.0, "rev-vdW-DF2": 3.0, "RPBE": 3.0}, "highest_filled_and_lowest_empty_level_from_the_upper_vacuum_eV": {"r²SCAN+rVV10": [-3.57, -2.78], "HSE06+rVV10": [-3.76, -2.46]}, "energy_of_bending_the_sheet_alone_eV": 2.1}, "path": {"about": "From above to below, in r²SCAN+rVV10. Energies count from the landing from above, and the images' include the smearing's entropy.", "steps": [{"minimum_eV": 0.0, "height_A": 1.79, "nearest_neighbours_A": {"N": [2.22, 2.37, 2.48], "B": [2.27, 2.37, 2.53]}}, {"hop": "climbed", "images_height_A": [1.79, 1.67, 1.6, 1.69, 2.08, 1.93, 2.24, 2.38, 2.37], "images_eV": [0.0, 0.15, 0.36, 0.66, 1.01, 2.6, -6.14, -6.62, -6.62], "images_cell_moment_muB": [3.0, 1.0, 1.0, 1.0, 3.0, 3.0, 5.0, 5.0, 5.0]}, {"minimum_eV": -6.62, "height_A": 2.37, "nearest_neighbours_A": {"N": [2.34]}}, {"hop": "climbed", "top_eV": -1.66, "images_height_A": [2.37, 2.15, 1.8, 1.12, 0.31, -0.3, -0.73, -1.25, -1.37], "images_eV": [-6.62, -5.87, -2.5, -2.29, -2.93, -3.13, -1.66, -3.22, -3.35], "images_cell_moment_muB": [5.0, 5.0, 3.0, 1.0, 1.0, 1.0, 1.0, 1.0, 1.0], "its_dips_relaxed": [{"minimum_eV": -3.14, "height_A": -0.35, "nearest_neighbours_A": {"N": [1.97, 1.99, 2.23], "B": [2.2, 2.35, 2.56]}}]}, {"minimum_eV": -3.35, "height_A": -1.37, "nearest_neighbours_A": {"N": [1.98, 1.98, 2.29], "B": [1.99]}}, {"hop": "not climbed, as it looked far lower than the highest"}, {"minimum_eV": -6.62, "height_A": -2.37, "nearest_neighbours_A": {"N": [2.34]}}, {"hop": "not climbed, as it looked far lower than the highest"}, {"minimum_eV": -6.62, "height_A": -2.37, "nearest_neighbours_A": {"N": [2.34]}}, {"hop": "not climbed, as it looked far lower than the highest"}, {"minimum_eV": -3.01, "height_A": -0.92, "nearest_neighbours_A": {"N": [1.98, 2.05, 2.27], "B": [2.33, 2.38, 2.44, 2.64]}}, {"hop": "not climbed, as it looked far lower than the highest"}, {"minimum_eV": -6.62, "height_A": -2.37, "nearest_neighbours_A": {"N": [2.34]}}, {"hop": "climbed", "top_eV": 0.75, "images_height_A": [-2.37, -2.32, -1.85, -1.73, -1.69, -1.66, -1.56, -1.73, -1.79], "images_eV": [-6.62, -6.37, -0.23, 0.59, 0.75, 0.49, 0.14, 0.29, 0.0], "images_cell_moment_muB": [5.0, 5.0, 3.0, 1.0, 1.0, 1.0, 1.0, 1.0, 3.0], "its_dips_relaxed": [{"minimum_eV": 0.0, "height_A": -1.79, "nearest_neighbours_A": {"N": [2.22, 2.38, 2.48], "B": [2.27, 2.37, 2.53]}}]}, {"minimum_eV": 0.0, "height_A": -1.79, "nearest_neighbours_A": {"N": [2.22, 2.38, 2.48], "B": [2.27, 2.37, 2.53]}}], "crosses_this_far_from_the_axis_A": 0.5}, "structures": {"about": "Cartesian positions in Å, from r²SCAN+rVV10, of the guest and of 24 of the sheet's atoms about its way.", "cell": [[14.996, 0.0, 0.0], [-7.498, 12.987, 0.0], [0.0, 0.0, 14.0]], "empty": ["B -0.38 -0.44 -0.41", "N 0.29 0.62 0.12", "B -1.72 2.45 0.18", "N -0.36 1.90 0.38", "N -1.79 3.93 0.28", "B 0.43 -1.92 -0.59", "N 1.75 -2.51 -0.36", "B 1.76 0.66 0.34", "N 2.94 -0.26 0.14", "B 0.75 2.72 0.72", "N 1.98 1.99 0.79", "B -0.60 4.75 0.47", "N 0.67 4.13 0.76", "B 2.96 -1.73 -0.09", "B 4.28 0.40 0.23", "B 3.22 2.64 0.67", "N 4.40 1.84 0.42", "B 1.93 4.80 0.64", "N 3.19 4.07 0.66", "B -3.01 0.27 -0.32", "N -1.82 -0.55 -0.58", "N -2.97 1.72 -0.06", "B -1.95 -1.98 -0.74", "N -0.71 -2.74 -0.86"], "landing_from_above": ["Nb -0.54 -1.25 1.30", "B -0.29 -0.38 -0.78", "N 0.24 0.53 0.22", "B -1.73 2.43 0.16", "N -0.39 1.85 0.41", "N -1.80 3.92 0.25", "B 0.47 -1.84 -0.76", "N 1.78 -2.49 -0.44", "B 1.77 0.61 0.34", "N 2.95 -0.27 0.10", "B 0.73 2.69 0.66", "N 1.97 1.96 0.71", "B -0.61 4.73 0.42", "N 0.66 4.10 0.67", "B 2.99 -1.74 -0.15", "B 4.29 0.40 0.18", "B 3.21 2.62 0.59", "N 4.40 1.83 0.37", "B 1.92 4.78 0.58", "N 3.18 4.05 0.59", "B -3.02 0.28 -0.39", "N -1.82 -0.52 -0.69", "N -2.98 1.72 -0.11", "B -1.98 -1.96 -0.65", "N -0.72 -2.68 -0.58"], "landing_from_below": ["Nb -0.54 -1.25 -1.30", "B -0.29 -0.38 0.78", "N 0.24 0.53 -0.22", "B -1.73 2.43 -0.16", "N -0.39 1.85 -0.41", "N -1.80 3.92 -0.25", "B 0.47 -1.84 0.76", "N 1.78 -2.49 0.44", "B 1.77 0.61 -0.34", "N 2.95 -0.27 -0.10", "B 0.73 2.69 -0.66", "N 1.97 1.96 -0.71", "B -0.61 4.73 -0.42", "N 0.66 4.10 -0.67", "B 2.99 -1.74 0.15", "B 4.29 0.40 -0.18", "B 3.21 2.62 -0.59", "N 4.40 1.83 -0.37", "B 1.92 4.78 -0.58", "N 3.18 4.05 -0.59", "B -3.02 0.28 0.39", "N -1.82 -0.52 0.69", "N -2.98 1.72 0.11", "B -1.98 -1.96 0.65", "N -0.72 -2.68 0.58"], "deepest_minimum": ["Nb 0.64 -0.36 2.45", "B -0.64 0.37 0.09", "N 0.62 -0.36 0.11", "B -1.88 2.53 0.01", "N -0.63 1.81 0.03", "N -1.88 3.97 -0.01", "B 0.62 -1.82 0.08", "N 1.88 -2.53 0.02", "B 1.89 0.37 0.09", "N 3.13 -0.36 0.02", "B 0.62 2.53 0.02", "N 1.88 1.81 0.03", "B -0.63 4.69 -0.01", "N 0.62 3.97 0.00", "B 3.13 -1.81 0.01", "B 4.38 0.36 0.01", "B 3.13 2.53 0.01", "N 4.38 1.80 0.01", "B 1.88 4.69 0.00", "N 3.13 3.97 0.00", "B -3.13 0.36 0.00", "N -1.88 -0.36 0.02", "N -3.13 1.80 0.00", "B -1.88 -1.81 0.01", "N -0.63 -2.53 0.02"], "top_of_the_path": ["Nb 2.24 2.66 1.41", "B -0.48 -0.35 0.66", "N 0.48 0.18 -0.02", "B -1.78 2.49 -0.30", "N -0.55 1.89 -0.67", "N -1.85 3.97 -0.30", "B 0.51 -1.89 0.60", "N 1.80 -2.48 0.37", "B 1.89 0.61 -0.06", "N 3.07 -0.30 -0.10", "B 0.62 2.63 -0.75", "N 1.94 1.92 -0.71", "B -0.63 4.73 -0.43", "N 0.64 4.07 -0.66", "B 3.05 -1.73 0.12", "B 4.36 0.37 -0.25", "B 3.21 2.58 -0.69", "N 4.42 1.81 -0.48", "B 1.88 4.76 -0.46", "N 3.15 4.01 -0.45", "B -3.06 0.33 0.34", "N -1.89 -0.50 0.70", "N -3.03 1.76 0.05", "B -1.97 -1.93 0.64", "N -0.70 -2.65 0.63"]}, "run_times": ["relaxation with r²SCAN+rVV10 in our DFT code (2 atoms): 4 s on 8 vCPUs (AMD EPYC).", "starting structures, relaxed by the learned potential PET-MAD-S 1.6 (72 atoms): 128 s on 4 vCPUs (AMD EPYC).", "r²SCAN+rVV10 relaxations in our DFT code, with searches for lower electronic states, 27 runs (72 to 73 atoms): 30 to 2,349 s each on 16 vCPUs (AMD EPYC, AMD EPYC 9755, Intel Xeon).", "a search for resting places and paths, by the learned potential PET-MAD-S 1.6 (73 atoms): 3,860 s on 8 vCPUs (AMD EPYC).", "r²SCAN+rVV10 climbing elastic band in our DFT code, with a search for lower electronic states at its top, 3 runs (73 atoms): 1,032 to 2,098 s each on 16 vCPUs (AMD EPYC, AMD EPYC 9755, Intel Xeon).", "single points in our DFT code, with searches for lower electronic states, by r²SCAN+rVV10, rev-vdW-DF2, RPBE, 6 runs (1 to 73 atoms): 46 to 818 s each on 16 vCPUs (AMD EPYC, AMD EPYC 9755, Intel Xeon).", "HSE06+rVV10 single point in our DFT code, started from r²SCAN+rVV10's, with searches for lower electronic states, 4 runs (73 atoms): 23 to 30 s each on one H100.", "single points in our DFT code, with searches for lower electronic states, by r²SCAN+rVV10 (72 atoms): 54 s on 16 vCPUs (Intel Xeon).", "HSE06+rVV10 single point in our DFT code, started from r²SCAN+rVV10's, with searches for lower electronic states, 2 runs (1 to 72 atoms): 19 to 27 s each on one H200.", "r²SCAN+rVV10 relaxation of the solid metal in our DFT code (1 atoms): 13 s on 8 vCPUs (AMD EPYC)."]}